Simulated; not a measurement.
{"formula": "Sc3In", "space_group": "P6_3/mmc", "property": "relaxed structure and ground state", "method": {"name": "LDA", "program": "dft", "in_general": "The crystal is relaxed with density functional theory in a plane-wave PAW code, using LDA, the local density approximation, with spin. DFT starts from a learned potential's guess (PET-MAD or PET-OMat) where that lies near the starting structure, and from the starting structure too where the guess goes far. A few collinear magnetic orders are tried wherever a moment survives, and the relaxation keeps the starting symmetry unless such an order lowers it. All this is at 0 K, for perfectly ordered crystals, without zero-point energy, spin–orbit coupling, a Hubbard U or long-range dispersion forces.", "caveats": ["Its PAW files were made for PBE, and in tests two programs' LDA formation energies typically differed by 0.01 eV per atom, and by 0.02 in oxides."]}, "caution": "Some of these results are doubtful; see the notes after them.", "structure": {"cell": {"a": 6.241, "c": 5.067}, "sites": [["Sc", "6h", 0.8309, 0.6618, 0.25], ["In", "2c", "1/3", "2/3", 0.25]], "relaxed_in": "LDA", "starting_structure": "a measured one from the Crystallography Open Database", "before_relaxation": {"space_group": "P6_3/mmc", "cell": {"a": 6.421, "c": 5.183}, "sites": [["Sc", "6h", 0.833, 0.666, 0.25], ["In", "2c", "1/3", "2/3", 0.25]]}}, "values": {"volume_Å3_per_atom": 21.36, "density_g_per_cm3": 4.85, "formation_energy_eV_per_atom": -0.348, "band_gap_eV": 0.0, "magnetic_order": "ferromagnetic", "net_spin_moment_μB_per_formula_unit": 0.85, "largest_atomic_spin_moment_μB": 0.2}, "measured": ["Measured at an unlisted temperature: a = 6.421 Å and c = 5.183 Å (Compton and Matthias, Acta Crystallographica 15, 94, 1962; COD 2310365). The relaxed volume is 7.6% smaller. In the measured cell, the relaxed fractional coordinates put every atom within 0.03 Å of its measured place."], "notes_on_the_results": {"notes": ["Relaxed Sc₃In: space group P6_3/mmc, 8 atoms in the primitive cell, 21.36 Å³ per atom, 4.85 g/cm³", "Neighbours: Sc has 8 Sc (2 at 3.08, 4 at 3.12 and 2 at 3.17 Å) and 4 In (2 at 3.09 and 2 at 3.12 Å) [anticuboctahedron]. In has 12 Sc (6 at 3.09 and 6 at 3.12 Å) [anticuboctahedron].", "Formation energy: −0.348 eV per atom, from hcp Sc (space group P6_3/mmc) and tetragonal In (space group I4/mmm).", "Magnetism: undecided, since the lowest states are too close to rank with confidence. One has no moments, and the results here are for another, which is ferromagnetic, with a net moment of 0.85 μB per formula unit (μ₀M = 0.116 T). The moments within atomic spheres, whose radii are about 0.4 of each atom's shortest bond and so grow with it, are Sc 0.20 μB. DFT often gives a metal weak moments that the real one lacks, so these may not be real.", "This is the lowest state found from 12 collinear starts. On the structure relaxed from parallel spins, rougher runs with fewer k-points give the states these energies in meV per Sc: parallel, 0; no moments, +2.9. With the full k-points, and relaxed only where that promised a gain, the best other state lies 3.1 meV per Sc higher.", "Band gap (LDA): none, so it is a metal. The density of states at the Fermi level, averaged over about 0.1 eV, is 1.76 per eV per atom. Its spin polarisation is 30%, in favour of the majority spin."]}, "run_times": {"this_calculation": ["LDA single point, 16 runs: from 5 s (8 atoms, 252 k-points, light settings) to 43 s (8 atoms, 252 k-points, spin-polarised, light settings) on 4 vCPUs (AMD EPYC), summing to 4.5 min.", "LDA relaxation (8 atoms, 288 k-points, spin-polarised, 5 steps): 20 s on 4 vCPUs (AMD EPYC).", "LDA single point with band energies (8 atoms, 640 k-points, bands at 136 k-points, spin-polarised): 21 s on 16 vCPUs (Intel Xeon).", "Together these used 25 vCPU-minutes."]}}